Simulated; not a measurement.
{"formula": "CrGe2F6", "space_group": "C2/c", "property": "electric field gradients and quadrupole couplings", "method": {"name": "r²SCAN+U+rVV10 (U = 1 eV on Cr)", "program": "dft", "known_error": "In our tests on 74 crystals, none a known magnet or with a U, 83 quadrupole couplings lay typically 10% from the measured ones, but small ones can be far off, and in four salts with nearly degenerate d orbitals Fe's Mössbauer splittings were mostly 1.6 to 3 times too large."}, "notes": ["The gradients are for atoms at rest. Vzz is the tensor's principal value of largest size. A coupling is the size of eQVzz/h, for the isotope's tabulated quadrupole moment Q (Stone, IAEA, INDC(NDS)-0833, 2021). A site's number counts its element's sites in the structure's order.", "The gradients are those of the magnetic state, whose order, uneven filling of the orbitals or slight distortion can give a site a gradient or an asymmetry that the structure's symmetry forbids. Where it makes a site's atoms differ, the largest is given. An NQR line leaves out the hyperfine field of that order, which would split it.", "The remaining notes are on the crystal's structure and ground state.", "In our tests on five chlorides and bromides, the gap in r²SCAN with a U was up to 1.5 eV too narrow. We have tested no fluoride, whose gap may be several eV too narrow.", "r²SCAN+U+rVV10 can choose the wrong magnetic order, or give one to a crystal that really has none."], "caution": "Some of these results are doubtful; see the notes after them.", "structure": {"cell": {"a": 9.329, "b": 10.723, "c": 5.35, "beta": 108.26}, "sites": [["Cr", "4e", 0, 0.0852, 0.25], ["Ge", "8f", 0.1483, 0.3738, 0.1315], ["F", "8f", 0.1173, 0.3457, 0.4515], ["F", "8f", 0.1267, 0.0712, 0.6209], ["F", "8f", 0.1467, 0.1998, 0.1011]], "relaxed_in": "r²SCAN+U+rVV10 (U = 1 eV on Cr)", "starting_structure": "a calculated one from the Alexandria database"}, "values": {"sites": {"Cr": {"Vzz_1e21_V_per_m2": 8.64, "asymmetry": 0.12, "Vzz_axis": "towards a neighbouring F", "isotope": "53Cr", "quadrupole_coupling_size_MHz": 31.3, "highest_NQR_line_MHz": 15.7}, "Ge": {"Vzz_1e21_V_per_m2": -19.6, "asymmetry": 0.63, "isotope": "73Ge", "quadrupole_coupling_size_MHz": 92.9, "highest_NQR_line_MHz": 15.0}, "F1": {"Vzz_1e21_V_per_m2": 9.88, "asymmetry": 0.32}, "F2": {"Vzz_1e21_V_per_m2": -7.38, "asymmetry": 0.93}, "F3": {"Vzz_1e21_V_per_m2": 9.94, "asymmetry": 0.49}}}, "ground_state": {"method": "r²SCAN+U+rVV10", "program": "dft", "energy_above_hull_meV_per_atom": 176, "magnetic_order": "antiferromagnetic"}, "notes_on_the_results": {"notes": ["By Löwdin's projections, Cr's d orbitals hold 4.39 electrons, and dxy + dx²−y² − (dxz + dyz)/2 − dz² is +0.73, with z along the axis of Vzz. These counts move charge from anions to cations, so they compare only between sites with like neighbours, and to about 0.03 electron. A positive imbalance makes Vzz more positive, but uneven p orbitals, which aren't counted, often outweigh it.", "Where the asymmetry is near 1, Vzz's sign and axis say little.", "The remaining notes are on the crystal's structure and ground state.", "The crystal's relaxation moved far from the starting structure.", "Another structure of this formula, one from Alexandria in space group P-1, lies 45 meV per atom below the crystal.", "The electrons with a U may settle in several states, and this is the lowest that a search found in this cell."]}, "run_times": {"this_property": ["r²SCAN+U+rVV10 single point with electric field gradients (18 atoms, 168 k-points, spin-polarised): 28 s on 16 vCPUs (AMD EPYC).", "r²SCAN+U+rVV10 single point (18 atoms, 168 k-points, spin-polarised): 40 s on 16 vCPUs (AMD EPYC).", "Together these used 18 vCPU-minutes."]}}